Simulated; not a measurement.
{"formula": "Fe2(HPO3)3", "space_group": "P6_3/m", "property": "refractive index and optical absorption", "method": {"name": "r²SCAN+U by independent particles, moved to HSE06's gap, without excitons, local fields, phonons or spin–orbit coupling", "program": "dft", "known_error": "We have no test on magnets, and in our tests on 54 other crystals with direct gaps over 1.2 eV, it missed the refractive index measured below the gap by 3% on average."}, "notes": ["In a magnet one shift for all transitions is crude, and those within an ion's own shell, which colour many such crystals, are missing.", "The onsets share the error of HSE06's gap. In our tests on 44 magnetic insulators of 3d metals, HSE06 missed the measured gap, mostly an edge of absorption, by 0.7 eV on average, and was usually too wide.", "Coordinates of k are in the reciprocal axes of the conventional cell.", "The remaining notes are on the crystal's structure and ground state.", "In our tests on oxides, the gap in r²SCAN with a U missed measured ones by 0.5 eV on average, and was about as often too wide as too narrow.", "r²SCAN+U can choose the wrong magnetic order, or give one to a crystal that really has none."], "structure": {"cell": {"a": 8.055, "c": 7.4}, "sites": [["Fe", "4f", "1/3", "2/3", 0.0483], ["H", "6h", 0.0244, 0.1824, 0.25], ["P", "6h", 0.3554, 0.0465, 0.25], ["O", "6h", 0.1282, 0.5139, 0.25], ["O", "12i", 0.1632, 0.7308, 0.5779]], "relaxed_in": "r²SCAN+U (U = 2.5 eV on Fe)", "starting_structure": "a measured one from the Crystallography Open Database"}, "values": {"refractive_index_at_long_wavelengths": 1.72, "electronic_permittivity": 2.95, "refractive_index_at_589_nm": 1.75, "refractive_index_at_589_nm_by_polarisation": {"across c": 1.74, "along c": 1.78}, "birefringence_at_long_wavelengths": 0.034, "birefringence_at_589_nm": 0.037, "abbe_number": 24, "onset_of_direct_absorption_at_1_per_μm_eV": 4.21, "onset_above_band_gap_eV": 0.05, "onset_of_direct_absorption_at_10_per_μm_eV": 4.26, "direct_absorption_at_589_nm_per_μm": 0, "efficiency_of_an_ideal_solar_cell_0.5_μm_thick_by_direct_absorption_percent": 0.0}, "ground_state": {"method": "r²SCAN+U", "program": "dft", "energy_above_hull_meV_per_atom": 65, "magnetic_order": "antiferromagnetic"}, "notes_on_the_results": {"notes": ["Every transition is moved up by 1.11 eV, which makes the least direct gap 4.21 eV, as in HSE06. The band gap in HSE06 is 4.17 eV, and without phonons nothing is absorbed between the two.", "The transition across r²SCAN+U's least direct gap, at a point near k = (0.19, 0.37, 0.02), is weak: its Kane energy 2|p|²/m is 0.07 eV, as a mean over polarisations (0.08 across c and 0.07 along c). Several states lie at each end, and the Kane energy is summed over those at one end. No transition at that point up to 3.0 eV higher has a mean Kane energy of 1 eV. But absorption is strong just above that gap, so the transition across the least direct gap doesn't describe the edge.", "Up to 11 eV, the mean ε₂, smoothed by 0.1 eV, has peaks of 1.4 at 4.4 eV, 2.9 at 5.2 eV, 0.83 at 7.8 eV and 3.3 at 10.1 eV."]}, "run_times": {"this_property": ["HSE06 single point with band energies (34 atoms, 3×3×3 k-mesh, bands at 5 k-points, spin-polarised): 87 s on 16 vCPUs (AMD EPYC).", "r²SCAN+U single point with independent-particle optics (34 atoms, 5×5×5 k-mesh, 218 bands, k·p interpolation between the k-points, spin-polarised): 75 s on 16 vCPUs (AMD EPYC).", "r²SCAN+U single point with independent-particle optics (34 atoms, 5×5×5 k-mesh, 1 k-point for the optics, 71 empty bands, spin-polarised): 58 s on 16 vCPUs (AMD EPYC).", "Together these used 59 vCPU-minutes."]}}